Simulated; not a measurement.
{"material": "amorphous Al₅₄Y₂₄Si₂₂ oxide", "nominal_atomic_percent": {"Al": 20.69, "O": 61.69, "Si": 8.43, "Y": 9.2}, "how_its_cells_were_made": "The learned potential PET-MAD-S 1.6 cooled 6 melts of about 100 atoms (starting temperature 4000 to 4400 K) at 88 to 96 K/ps, with its pressure corrected to DFT's, to 45% of their starting temperature, and then to 300 K in a few ps. VASP, in r²SCAN+rVV10 without spin, then relaxed each glass's atoms and volume at 0 K. Springs kept the hot anions from pairing. So fast a quench leaves more disorder than a real glass has, and the composition may really crystallise or unmix.", "cell": "Number 1 of 6. One cell's values scatter about the glass's.", "atoms_in_the_cell": {"Al": 21, "O": 61, "Si": 8, "Y": 9}, "structure": {"method": "A learned potential's quench, last relaxed in r²SCAN+rVV10 by our DFT code.", "cubic_cell_side_angstrom": 10.766, "positions_angstrom": {"Al": [[5.39, 0.69, 2.46], [7.46, 3.02, 8.95], [5.17, 6.67, 4.35], [0.25, 6.98, 6.97], [5.46, 8.23, 6.73], [4.0, 8.92, 2.49], [2.98, 3.19, 6.76], [10.46, 6.84, 0.22], [5.69, 7.29, 10.08], [10.17, 4.46, 8.73], [9.97, 9.18, 8.98], [8.36, 8.29, 1.08], [8.29, 6.29, 2.98], [4.66, 9.81, 8.51], [6.16, 4.24, 4.33], [6.56, 10.18, 0.45], [6.89, 9.2, 3.98], [9.62, 1.36, 9.71], [2.12, 8.78, 7.68], [7.87, 5.17, 0.09], [7.12, 0.09, 8.09]], "O": [[10.57, 2.74, 9.21], [3.74, 9.12, 6.93], [8.92, 0.98, 2.96], [1.56, 10.32, 7.04], [3.41, 10.09, 3.64], [2.97, 3.18, 8.53], [2.76, 9.16, 1.23], [3.7, 0.54, 8.87], [7.65, 8.06, 2.84], [5.74, 2.93, 8.52], [4.08, 7.29, 3.05], [8.59, 9.56, 7.83], [5.23, 8.07, 8.61], [4.61, 6.61, 6.15], [9.62, 5.5, 4.01], [5.33, 9.79, 1.73], [9.62, 7.61, 6.11], [0.58, 3.63, 4.61], [6.91, 1.5, 6.8], [6.81, 8.36, 0.2], [8.47, 4.11, 8.04], [7.24, 7.48, 6.79], [10.44, 5.4, 7.27], [6.99, 5.87, 4.37], [6.05, 10.56, 9.56], [0.42, 8.18, 8.22], [3.37, 4.26, 0.06], [8.13, 9.59, 5.23], [2.73, 8.84, 9.36], [1.96, 1.7, 0.17], [9.44, 6.95, 1.65], [1.64, 2.14, 6.51], [2.0, 7.15, 6.66], [9.7, 1.55, 0.67], [7.61, 5.09, 1.85], [9.65, 5.35, 10.3], [4.7, 4.96, 3.7], [4.35, 2.19, 6.27], [6.31, 0.11, 3.83], [1.16, 4.8, 9.52], [4.07, 7.14, 0.23], [2.83, 4.72, 6.08], [8.08, 1.33, 8.98], [1.48, 1.14, 4.2], [3.98, 1.59, 1.96], [5.97, 9.96, 7.12], [10.58, 10.74, 9.36], [1.43, 7.08, 0.29], [6.6, 5.85, 9.96], [9.94, 1.67, 5.71], [6.28, 4.0, 6.11], [8.35, 10.1, 1.02], [0.11, 10.2, 1.87], [5.67, 8.32, 4.84], [7.74, 3.44, 10.58], [6.95, 2.82, 3.79], [6.4, 1.21, 1.06], [1.3, 4.98, 2.44], [9.51, 8.19, 10.32], [3.41, 5.78, 8.43], [10.06, 3.54, 2.27]], "Si": [[9.55, 0.24, 1.7], [0.61, 2.1, 5.19], [5.79, 2.66, 6.91], [3.24, 6.07, 6.82], [2.75, 4.6, 9.35], [2.7, 8.06, 0.01], [0.01, 4.5, 3.37], [8.38, 8.6, 6.48]], "Y": [[0.67, 3.4, 0.54], [8.31, 5.51, 6.3], [8.04, 1.14, 4.91], [3.15, 0.12, 5.62], [3.39, 5.53, 1.97], [4.27, 1.97, 10.48], [1.6, 1.09, 8.63], [7.97, 2.77, 1.86], [2.04, 0.39, 2.17]]}}, "density": {"method": "The volume that VASP's r²SCAN+rVV10 gave after the learned potential's quench.", "known_error": "It was 4% from the measured density (root mean square) in 45 oxide glasses and dense films.", "g_per_cm3": 3.42}, "thermal_conductivity": {"method": "Calculated by the harmonic theory of Allen and Feldman, in r²SCAN+rVV10 without spin, by our plane-wave PAW DFT code. That relaxed the cell's atoms again at its volume, to 0.003 eV/Å, and found its force constants by perturbation theory, at 500 eV and Γ. They were interpolated to 4×4×4 wavevectors, with the long-ranged forces of the Born charges. A mode's diffusivity sums its couplings to the others by the heat flux, and we gave that sum's delta function a Gaussian's standard deviation of 1.4 meV, which is four spacings of the lower half of the modes. The modes have Bose–Einstein statistics, and the structure is frozen at every temperature. Anharmonicity, the long free paths of sound waves, any electrons' heat and a film's interfaces are left out.", "known_error": "It usually reads low, and it failed its check on films. For about 55 bulk oxide glasses at room temperature, it gave a median 0.8 of the measured value, and 0.65 to 1.1 for eight in ten. About a quarter of those were measured as diffusivities, which we multiplied by our own heat capacities. For 19 oxide and nitride films the median was 0.8 too, but that range was 0.5 to 1.6, and it predicted the changes between one laboratory's films no better than assuming none. In–Zn and In–Ga–Zn oxides read 0.45 to 0.75, and no oxide of Hf or Zr could be checked. Other temperatures are nearly unchecked, and the cold values can be much lower still, as Si₃N₄'s was at 100 K.", "at_300_k_w_per_m_k": 0.953, "along_x_y_and_z_at_300_k_w_per_m_k": [1.02, 0.948, 0.888], "by_temperature_w_per_m_k": {"100 K": 0.427, "150 K": 0.625, "200 K": 0.77, "250 K": 0.875, "300 K": 0.953, "400 K": 1.05, "500 K": 1.11, "600 K": 1.15}}, "dielectric_response": {"method": "Perturbation theory in r²SCAN+rVV10 by our DFT code, on a shifted 2×2×2 mesh, with the ions' part from the harmonic modes at Γ. One soft mode can dominate that part in a cell.", "known_error": "These weren't themselves checked against measurements. In 356 oxide cells both constants were a median 2% above those of a method in VASP, whose static constant erred by about 25% against measured oxides. That one was 1.6 to 1.8 times too high for five of nine films with much La or Zr, and only 0.4 to 0.6 of the four highest measured constants, those of Nb₂O₅, SrTa₂O₆, LaLuO₃ and a bismuth borate.", "electronic_dielectric_constant": 2.86, "static_dielectric_constant": 8.32, "mean_born_charges_e": {"Al": 2.72, "O": -1.88, "Si": 3.18, "Y": 3.56}}, "run_times": ["r²SCAN+rVV10 relaxation, perturbation theory with a field and Allen–Feldman sums in our DFT code (99 atoms): 382 s on 16 vCPUs (AMD EPYC)."]}